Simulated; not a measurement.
{"formula": "CaAgF3", "space_group": "Pnma", "property": "Bader charges", "method": {"name": "r²SCAN, with Bader's analysis of the density", "program": "our DFT code", "known_error": "In our tests on over 100 crystals, our DFT code's and VASP's mean charges of an element differed by 0.01 e in the median, and by about 0.3 e at most, in perchlorates, where our DFT code's match a calculation with all the electrons."}, "notes": ["A Bader charge is not an oxidation state: in a salt it's usually smaller, and in an alloy it also counts how the atoms share the space.", "Our own script averages the atoms' charges, and gives any maximum of the density on a bond between two like atoms of a non-metal or metalloid to those atoms.", "The remaining notes are on the crystal's structure and ground state.", "r²SCAN puts Cu's and Ag's filled d levels too high, so such a compound's gap is typically 1 to 2 eV too narrow, and can close."], "caution": "The crystal's structure or ground state is in some doubt; see the notes after the results.", "structure": {"cell": {"a": 6.073, "b": 8.446, "c": 5.868}, "sites": [["Ag", "4c", 0.0586, 0.25, 0.4802], ["Ca", "4a", 0, 0, 0], ["F", "4c", 0.437, 0.25, 0.6233], ["F", "8d", 0.1949, 0.5675, 0.6907]], "relaxed_in": "r²SCAN", "starting_structure": "a calculated one from the Alexandria database"}, "values": {"mean_charges_e": {"Ag": 0.76, "Ca": 1.67, "F": -0.81}, "mean_basin_volumes_Å3": {"Ag": 19.7, "Ca": 11.4, "F": 14.7}}, "ground_state": {"method": "r²SCAN", "program": "our DFT code", "energy_above_hull_meV_per_atom": 69, "magnetic_order": "none"}, "notes_on_the_results": {"notes": ["The remaining notes are on the crystal's structure and ground state.", "Only estimates put some other structures of this formula higher, so one may still be lower. They rest partly on a stored DFT result in our DFT code's r²SCAN+rVV10, shifted by a fit to the scale of our DFT code's r²SCAN, and partly on a structure that a learned potential relaxed, and DFT didn't."]}, "run_times": {"this_property": ["Our DFT code, r²SCAN single point with Bader charges (20 atoms, 144 k-points): 27 s on 4 vCPUs (AMD EPYC)."]}}